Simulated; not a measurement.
{"material": "amorphous Si₅₄N₂₅H₂₁ at 2.555 g/cm³", "nominal_atomic_percent": {"H": 21.0, "N": 25.0, "Si": 54.0}, "how_its_cells_were_made": "Learned potentials (NEPs) cooled 6 melts of about 117 atoms (starting temperature 3000 to 3400 K) at 7.5 to 120 K/ps, at the stated density. Of several coolings of each, the amorphous one of lowest energy was annealed by the learned potential PET-MAD. The amorphous ones were 6 from NEP89. VASP, in r²SCAN+rVV10 without spin, then relaxed each glass's atoms at 0 K. Springs hindered gas molecules from forming while it was hot. The density is an input. So fast a quench leaves far more dangling bonds than a real film has, and the composition may really crystallise or unmix.", "cell": "Number 4 of 6. One cell's values scatter about the glass's.", "atoms_in_the_cell": {"H": 25, "N": 29, "Si": 63}, "structure": {"method": "A learned potential's quench, last relaxed in r²SCAN+rVV10 by our DFT code.", "cubic_cell_side_angstrom": 11.267, "positions_angstrom": {"H": [[6.57, 7.79, 0.78], [9.91, 3.75, 7.65], [4.18, 10.19, 8.41], [6.46, 2.64, 10.22], [8.34, 8.17, 11.09], [1.26, 9.01, 7.28], [2.52, 6.61, 1.11], [10.51, 0.85, 4.07], [2.79, 10.33, 6.34], [1.17, 0.5, 2.6], [11.04, 3.85, 10.09], [0.65, 10.65, 9.78], [3.65, 0.44, 7.09], [2.73, 4.64, 2.46], [2.2, 0.62, 0.55], [3.38, 4.71, 0.5], [11.06, 1.98, 8.82], [7.66, 9.51, 9.33], [8.55, 8.84, 1.49], [5.41, 8.89, 3.87], [1.28, 9.77, 2.0], [8.36, 10.05, 3.38], [9.9, 9.98, 10.84], [5.14, 2.08, 4.19], [9.44, 6.35, 1.73]], "N": [[11.07, 8.17, 1.17], [2.25, 7.85, 3.43], [9.72, 9.83, 6.15], [10.07, 10.9, 1.69], [3.3, 2.1, 2.55], [3.17, 3.67, 5.43], [0.41, 5.96, 0.32], [0.55, 0.22, 7.1], [0.72, 2.84, 6.56], [0.89, 10.04, 4.6], [0.31, 7.59, 5.56], [4.9, 1.12, 4.43], [9.97, 8.59, 3.6], [3.38, 10.46, 3.34], [9.43, 1.54, 6.33], [5.41, 9.74, 10.69], [0.99, 3.28, 3.75], [4.87, 1.04, 0.41], [7.7, 0.08, 11.13], [9.9, 3.93, 2.32], [2.19, 1.12, 4.96], [9.51, 11.13, 8.66], [4.16, 8.59, 1.55], [0.22, 5.92, 3.25], [6.1, 10.47, 2.02], [7.99, 1.21, 2.35], [10.05, 4.23, 5.13], [9.67, 2.06, 0.2], [1.01, 3.28, 0.99]], "Si": [[8.58, 7.14, 10.06], [1.28, 6.74, 4.36], [6.98, 2.63, 2.61], [6.82, 5.61, 5.31], [1.92, 9.55, 3.29], [10.99, 0.75, 2.68], [9.39, 5.71, 5.8], [4.41, 1.57, 7.66], [6.48, 0.62, 7.96], [4.79, 9.64, 2.75], [9.91, 9.19, 1.95], [0.92, 4.46, 10.99], [9.26, 2.94, 9.99], [5.25, 8.2, 0.26], [4.82, 2.29, 1.63], [3.32, 0.83, 10.86], [7.3, 6.26, 3.08], [3.31, 7.24, 2.18], [7.34, 11.04, 3.1], [8.72, 7.54, 4.32], [3.91, 10.1, 9.86], [7.57, 7.43, 8.07], [5.02, 5.82, 2.81], [10.7, 2.65, 1.46], [6.73, 3.35, 4.94], [6.2, 4.13, 10.2], [10.53, 7.82, 9.03], [10.3, 3.07, 6.41], [7.84, 5.22, 7.4], [4.12, 6.7, 10.08], [6.09, 9.98, 6.55], [4.69, 6.41, 5.18], [10.89, 6.53, 1.75], [8.19, 8.87, 6.26], [2.51, 8.32, 10.02], [10.07, 0.05, 7.02], [2.9, 2.4, 9.18], [5.31, 6.97, 8.12], [3.38, 0.84, 3.77], [6.05, 11.02, 0.4], [5.64, 4.66, 7.91], [4.8, 4.42, 0.85], [10.57, 10.06, 9.54], [2.75, 5.36, 5.61], [7.94, 10.96, 9.43], [4.71, 3.28, 6.19], [8.88, 0.71, 0.94], [1.83, 5.81, 7.63], [2.36, 8.11, 7.72], [0.96, 1.75, 7.91], [6.32, 0.31, 4.98], [11.08, 6.73, 7.02], [8.28, 4.96, 10.86], [10.89, 4.35, 3.65], [4.37, 8.33, 6.49], [1.75, 2.73, 5.21], [10.83, 9.06, 5.01], [8.28, 4.48, 1.89], [2.69, 4.79, 9.53], [2.08, 3.32, 2.38], [0.51, 7.59, 10.95], [1.61, 11.02, 5.82], [7.67, 1.75, 6.3]]}}, "density": {"method": "It's an input.", "g_per_cm3": 2.56}, "pressure": {"method": "The static pressure at that density, in r²SCAN+rVV10 by our DFT code.", "known_error": "It was within 1.5 GPa of VASP's in 19 films. It depends on the quench, and isn't a prediction of a deposited film's stress.", "gpa": 4.9}, "thermal_conductivity": {"method": "Calculated by the harmonic theory of Allen and Feldman, in r²SCAN+rVV10 without spin, by our plane-wave PAW DFT code. That relaxed the cell's atoms again at its volume, to 0.003 eV/Å, and found its force constants by perturbation theory, at 500 eV and the k-point (¼, ¼, ¼). They were interpolated to 4×4×4 wavevectors, with the long-ranged forces of the Born charges. A mode's diffusivity sums its couplings to the others by the heat flux, and we gave that sum's delta function a Gaussian's standard deviation of 1.4 meV, which is four spacings of the lower half of the modes. The modes have Bose–Einstein statistics, and the structure is frozen at every temperature. Anharmonicity, the long free paths of sound waves, any electrons' heat and a film's interfaces are left out.", "known_error": "It failed its check, and can read far too low. For 17 films of silicon nitride, silicon and carbon at room temperature, it gave a median 0.7 of the measured value, and 0.4 to 1.0 for eight in ten. It told them apart no better than one constant does. Hydrogenated silicon came out at a third of the measured value, and a bulk diamond-like carbon at under a tenth. Three carbon films read 0.8 to 1.5 at room temperature, and 0.4 to 0.9 at 100 K.", "cautions": ["Some of these results are doubtful; see the notes after them."], "at_300_k_w_per_m_k": 0.792, "along_x_y_and_z_at_300_k_w_per_m_k": [0.811, 0.861, 0.704], "by_temperature_w_per_m_k": {"100 K": 0.391, "150 K": 0.556, "200 K": 0.665, "250 K": 0.74, "300 K": 0.792, "400 K": 0.858, "500 K": 0.896, "600 K": 0.919}, "notes_on_the_results": {"cautions": ["In this cell, halving or doubling the Gaussian changes the value at 100 K by 11%."]}}, "dielectric_response": {"method": "Perturbation theory in r²SCAN+rVV10 by our DFT code, on a shifted 2×2×2 mesh, with the ions' part from the harmonic modes at Γ. One soft mode can dominate that part in a cell.", "known_error": "These weren't checked against measurements, and defect levels in a quenched cell's gap can inflate them. In 16 cells the electronic constant was a median 7% above that of a method in VASP, and the static one 11%.", "electronic_dielectric_constant": 9.9, "static_dielectric_constant": 13.6, "mean_born_charges_e": {"H": -0.58, "N": -3.01, "Si": 1.61}}, "run_times": ["r²SCAN+rVV10 relaxation, perturbation theory with a field and Allen–Feldman sums in our DFT code (117 atoms): 816 s on 16 vCPUs (AMD EPYC)."]}